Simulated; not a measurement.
{"material": "amorphous Sn₆₄Ge₂₁In₁₅ oxide", "family": "amorphous oxide semiconductors", "design": {"base": "Sn", "second": "In", "second_percent": 15, "third": "Ge", "third_percent": 21, "fourth": null, "fourth_percent": 0}, "nominal_atomic_percent": {"Ge": 7.18, "In": 5.13, "O": 65.81, "Sn": 21.88}, "method": "One cell of this glass, which learned potentials quenched from the melt and DFT then relaxed. One cell's values scatter about the glass's. Springs kept the hot anions from pairing. So fast a quench leaves more disorder than a real glass has, and the composition may really crystallise or unmix. VASP then calculated the cells in r²SCAN+rVV10 at one k-point, without spin. A cell counts as relaxed if no force is over 0.15 eV/Å. A learned potential proposes how the ions follow a strain or a field, and directions in which it slides are pinned. That can leave one cell's modulus a fifth too high. The moduli are Voigt's averages, an upper bound. Neighbours are counted within 1.32 times the cation's usual distance to its three nearest anions, and their means are over the cations. The mean bond length averages each kind of bond's median. The formation energy is from the elements' crystals and molecules, whose runs had their own cutoff and k-meshes, with no correction. The electrons' responses are plain r²SCAN's. ε∞ is from our DFT code, by perturbation theory on a 3×3×3 mesh, with the cells as VASP had relaxed them. The ions' part of κ is VASP's, with Born charges from a finite field at one k-point. The spectrum is VASP's, of independent electrons on a 3×3×3 mesh, with the empty bands raised by HSE06's shift. Tauc's line is fitted where α is 30,000 to 200,000 per cm, and no gap is given where it ends well below the cells' lowest transitions. The index is at 633 nm, from our DFT code's ε∞, with that spectrum's dispersion.", "check_against_measurements": {"summary": "Against measurements on dense films and bulk glasses of oxides and oxynitrides, this method's mean error, and its root-mean-square error in a change, were: density 1% low and 5% (45 cases); Young's modulus 18% low and 21% (29 cases); index 1% high and 3% (34 cases); dielectric constant κ 3% low and 37% (76 cases); Tauc gap 13% low and 23% (31 cases, and 1 with no value). Over amorphous materials of all sorts, they were 1% high and 2% for 50 bond lengths, and 1% high and 13% for 53 coordination numbers. No formation energy or thermal conductivity was compared. Those cases had ε∞ from VASP's finite field at one k-point, so the index and κ with our DFT code's ε∞ haven't been compared with measurements.", "properties": {"density": {"bar": "met", "least_change_taken_as_resolved": "12%"}, "Young's modulus": {"bar": "missed, with an error in a change of 21% (23% among films), against a bar of 11% and 64% for predicting no change", "least_change_taken_as_resolved": "26%"}, "refractive index": {"bar": "missed, with an error in a change of 4.1% among films, against a bar of 3.5% and 19% for predicting no change", "least_change_taken_as_resolved": "7%"}, "dielectric constant κ": {"bar": "missed, with an error in a change of 37% (45% among films), against a bar of 15% and 90% for predicting no change", "least_change_taken_as_resolved": "57%"}, "mean bond length": {"bar": "missed, with an error in a change of 2.7% among films, against a bar of 2% and 22% for predicting no change", "least_change_taken_as_resolved": "4%"}, "mean coordination number": {"bar": "missed, with an error in a change of 13% (15% among films), against a bar of 10% and 69% for predicting no change", "least_change_taken_as_resolved": "17%"}}}, "atoms_in_the_cell": {"Ge": 8, "In": 4, "O": 66, "Sn": 22}, "density_g_per_cm3": 6.26, "youngs_modulus_gpa": 121.74, "mean_coordination": 5.471, "mean_bond_length_angstrom": 2.022, "formation_energy_ev_per_atom": -1.727, "static_dielectric_constant": 13.606, "refractive_index": 2.107, "tauc_gap_ev": 2.293, "bulk_modulus_gpa": 113.349, "shear_modulus_gpa": 46.079, "electronic_dielectric_constant": 4.211, "hse06_gap_between_levels_at_gamma_ev": 2.109, "failures": [], "structure_from_the_learned_potential": {"cubic_cell_side_angstrom": 10.789, "positions_angstrom": {"Ge": [[1.347, 1.578, 2.851], [0.882, 9.19, 2.858], [4.412, 2.107, 3.828], [4.085, 3.24, 6.873], [2.589, 9.31, 5.5], [10.346, 5.219, 8.929], [9.828, 6.09, 2.544], [9.935, 3.914, 6.013]], "In": [[2.518, 3.961, 9.474], [7.125, 2.377, 6.118], [10.753, 7.125, 5.264], [9.899, 0.757, 8.186]], "O": [[10.44, 4.444, 2.275], [1.633, 10.78, 5.213], [3.048, 1.115, 2.779], [1.903, 8.545, 9.47], [5.719, 4.972, 0.288], [3.323, 9.911, 7.179], [7.269, 7.79, 10.624], [1.031, 2.407, 1.367], [10.168, 6.924, 9.348], [6.61, 2.402, 10.05], [5.022, 5.813, 3.232], [7.19, 5.708, 9.101], [10.539, 2.402, 6.655], [5.132, 10.397, 1.54], [3.933, 6.938, 7.323], [9.048, 7.33, 6.525], [2.457, 6.054, 9.816], [0.244, 0.16, 2.861], [9.604, 9.76, 0.752], [1.207, 0.595, 8.092], [9.074, 9.558, 8.656], [6.735, 4.201, 7.186], [7.502, 9.445, 4.841], [9.157, 6.856, 1.128], [1.025, 8.453, 1.287], [7.568, 4.945, 2.296], [6.462, 8.226, 2.479], [6.347, 6.515, 5.397], [7.845, 10.739, 2.564], [3.521, 3.208, 0.315], [0.17, 4.978, 5.129], [0.48, 3.866, 9.717], [10.266, 8.845, 3.906], [4.607, 9.113, 9.341], [2.542, 5.563, 1.718], [4.349, 7.58, 0.915], [2.388, 6.124, 4.815], [6.951, 10.491, 10.344], [8.621, 2.36, 1.646], [0.899, 5.566, 7.727], [2.441, 2.944, 7.541], [1.432, 8.169, 6.388], [9.297, 4.708, 7.526], [2.446, 0.085, 0.27], [9.074, 4.581, 10.383], [4.29, 4.266, 8.448], [3.339, 3.661, 3.294], [9.584, 10.399, 6.208], [8.477, 1.607, 4.514], [5.373, 2.07, 7.292], [8.416, 4.014, 5.104], [1.023, 2.635, 4.227], [2.35, 8.875, 3.73], [6.059, 2.99, 4.357], [4.319, 8.508, 5.311], [4.441, 4.471, 5.767], [3.504, 2.114, 5.455], [5.208, 2.424, 2.094], [7.968, 1.447, 7.773], [5.156, 0.52, 4.36], [0.556, 6.651, 3.198], [4.326, 0.949, 9.534], [6.772, 7.806, 7.602], [6.328, 10.247, 7.303], [8.819, 6.557, 3.905], [9.628, 1.522, 10.215]], "Sn": [[8.111, 9.182, 6.865], [9.226, 8.374, 10.275], [6.11, 9.976, 3.359], [4.979, 8.717, 7.377], [4.264, 6.318, 5.243], [7.746, 3.085, 3.284], [8.391, 0.53, 0.691], [2.066, 7.108, 8.082], [3.975, 1.249, 0.822], [4.336, 4.491, 1.732], [6.097, 4.035, 9.134], [1.617, 4.804, 3.53], [6.232, 0.875, 8.774], [2.715, 10.405, 9.147], [9.17, 10.538, 4.211], [1.617, 1.647, 6.24], [7.56, 6.0, 7.048], [5.642, 8.906, 0.269], [10.196, 3.168, 0.546], [2.471, 7.321, 0.559], [7.58, 5.789, 0.302], [6.871, 6.554, 3.482]]}}, "structure_relaxed_by_dft": {"cubic_cell_side_angstrom": 10.769, "positions_angstrom": {"Ge": [[1.342, 1.569, 2.84], [0.851, 9.167, 2.821], [4.399, 2.104, 3.835], [4.076, 3.243, 6.876], [2.588, 9.313, 5.459], [10.326, 5.212, 8.904], [9.83, 6.079, 2.54], [9.911, 3.905, 5.986]], "In": [[2.523, 3.939, 9.477], [7.111, 2.357, 6.112], [10.741, 7.113, 5.261], [9.884, 0.758, 8.174]], "O": [[10.446, 4.437, 2.249], [1.62, 0.014, 5.18], [3.051, 1.112, 2.779], [1.891, 8.535, 9.436], [5.718, 4.962, 0.292], [3.322, 9.91, 7.145], [7.264, 7.785, 10.61], [1.035, 2.391, 1.344], [10.177, 6.914, 9.354], [6.597, 2.389, 10.059], [5.023, 5.801, 3.222], [7.183, 5.714, 9.08], [10.514, 2.393, 6.637], [5.109, 10.362, 1.548], [3.923, 6.946, 7.291], [9.037, 7.31, 6.522], [2.45, 6.033, 9.783], [0.226, 0.163, 2.843], [9.578, 9.759, 0.793], [1.213, 0.594, 8.076], [9.072, 9.535, 8.659], [6.731, 4.179, 7.176], [7.483, 9.399, 4.841], [9.149, 6.847, 1.128], [0.983, 8.42, 1.242], [7.553, 4.926, 2.293], [6.448, 8.199, 2.466], [6.344, 6.5, 5.387], [7.794, 10.73, 2.572], [3.521, 3.188, 0.333], [0.168, 4.968, 5.103], [0.483, 3.867, 9.698], [10.227, 8.823, 3.89], [4.602, 9.101, 9.314], [2.534, 5.533, 1.707], [4.326, 7.553, 0.902], [2.387, 6.108, 4.796], [6.927, 10.471, 10.335], [8.61, 2.364, 1.656], [0.877, 5.58, 7.677], [2.422, 2.962, 7.539], [1.44, 8.171, 6.358], [9.274, 4.699, 7.502], [2.44, 0.067, 0.279], [9.045, 4.563, 10.359], [4.298, 4.254, 8.457], [3.347, 3.653, 3.298], [9.565, 10.386, 6.2], [8.459, 1.605, 4.513], [5.357, 2.055, 7.286], [8.391, 4.014, 5.074], [1.018, 2.646, 4.207], [2.334, 8.872, 3.689], [6.027, 2.994, 4.372], [4.334, 8.514, 5.257], [4.431, 4.481, 5.773], [3.489, 2.113, 5.461], [5.232, 2.409, 2.099], [7.958, 1.459, 7.785], [5.156, 0.523, 4.377], [0.576, 6.652, 3.186], [4.313, 0.952, 9.519], [6.752, 7.786, 7.589], [6.333, 10.235, 7.289], [8.815, 6.539, 3.901], [9.61, 1.513, 10.203]], "Sn": [[8.109, 9.155, 6.867], [9.241, 8.366, 10.291], [6.073, 9.931, 3.379], [4.976, 8.717, 7.347], [4.26, 6.315, 5.218], [7.694, 3.07, 3.276], [8.357, 0.543, 0.702], [2.06, 7.1, 8.053], [3.973, 1.234, 0.831], [4.341, 4.477, 1.735], [6.11, 4.024, 9.127], [1.613, 4.778, 3.522], [6.22, 0.871, 8.765], [2.713, 10.385, 9.13], [9.137, 10.512, 4.204], [1.615, 1.65, 6.238], [7.546, 5.986, 7.033], [5.627, 8.881, 0.27], [10.178, 3.161, 0.538], [2.449, 7.282, 0.559], [7.571, 5.787, 0.301], [6.873, 6.538, 3.477]]}}, "run_times": ["r²SCAN response to a field in our DFT code, 4 runs (97 to 102 atoms): 27 to 36 s each on one H100."]}